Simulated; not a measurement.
{"formula": "BN", "crystal": "cubic BN", "space_group": "F-43m", "property": "how much a point defect lowers the lattice thermal conductivity", "of": {"defect": "Cl on N's site", "site": "4c (0.25, 0.25, 0.25)", "charge": 0, "unpaired_electrons": 0, "guest's_distance_from_that_site_in_r²SCAN_Å": 0.02, "masses_amu": {"Cl": 35.4, "N": 14.0}, "1e20_per_cm3_as_percent_of_the_atoms": 0.059}, "series": ["Defects on N's site in cubic BN, at a charge of 0, as scatterers of heat", "Cl on N's site in cubic BN, at each charge, as a scatterer of heat", "Cl on N's site in different crystals, at a charge of 0, as a scatterer of heat"], "method": {"programs": "VASP 6.6.1 for the forces, phono3py 4.13 for three-phonon scattering and the Boltzmann equation, FourPhonon 1.3 for four-phonon scattering, and our own scripts for the sum over the three lowest branches, isotope scattering (by Tamura's formula), relaxations, force constants and T-matrix", "steps": ["The defect's spin and starting structure were taken from a separate search of ours in VASP, among several structures. By that search's energies in r²SCAN, set against HSE06's band edges, this is its stable charge for Fermi levels from 5.18 to 5.62 eV above the valence-band top, in a gap of 5.79 eV.", "It was relaxed in r²SCAN in supercells of 64 and 216 sites, and from r²SCAN's structure in HSE06 and in PBEsol in 64, each at that method's own lattice constants. Since one k-point can distort a defect in the small supercell, r²SCAN relaxed it there with 4 symmetric ones, and the force that one alone then leaves was taken out of the other two methods' relaxations. Its distances and stretching constants are given for the large supercell in r²SCAN, and for the small one in the other two.", "In each of those, force constants were calculated for the guest and its first neighbours, and for any far-moved or spin-bearing atoms and their neighbours, by moves of ±0.02 Å, with symmetry used for equivalent atoms. In r²SCAN's small supercell that was done for the nearest 21 atoms, out to about the second neighbours, and every method takes the outer ones' part from there. HSE06 and PBEsol take the change from the small supercell to the large one from r²SCAN. Further out, to about 7 Å, the change in the force constants comes from the defect's strain and the pure crystal's third-order constants.", "Each phonon's rate of scattering is the T-matrix's, which holds to all orders for one defect in an endless crystal (after Mingo and others, 2010). It's averaged over the defect's orientations, multiplied by the concentration, and added to the phonon's other rates. A rate that is given for a frequency is a weighted mean over the phonons within about 12% of it, each scaled to it as the fourth power (or within about 20% and as the square, for the pure crystal's). So near a sharp resonance it can be far from the rate at that very frequency. Mass and bonds interfere, so their separate parts don't add up to the whole. A resonance here is a frequency at which one scattering channel's phase shift rises through an odd multiple of π/2, where that channel scatters as strongly as it can. It may be sharp or very broad, and is counted only if the shift goes on by at least 0.1π before it falls back. The shifts are found with the crystal's spectrum smoothed over about 0.2% of its highest frequency, so a resonance that needs a sharper feature of that spectrum, such as a flat band's edge, isn't counted. In 200 tests on coarser grids of frequencies and wavevectors, 96% gave the same result within 3%. In the others the lowest resonance moved by up to 60%, or was found on only one grid.", "The pure crystal was relaxed in each method, at 0 K and with no thermal expansion. HSE06's was relaxed in r²SCAN with the hybrid's change in the forces and stress added, as found in a supercell of 64 atoms.", "Its harmonic force constants come from moving each atom by ±0.02 Å, in r²SCAN in a supercell of 216 atoms. HSE06's and PBEsol's are those, plus the method's own difference from r²SCAN in 64 atoms. Each supercell has one k-point, away from Γ, and a cutoff of 420 eV. The dipoles' long-range part has VASP's Born charges in PBEsol, and the electronic permittivity in r²SCAN from our DFT code. It's multiplied by 0.97 in HSE06 and 0.83 in PBEsol, as fitted to their distant force constants.", "Its third- and fourth-order constants were fitted to the forces in small, randomly shaken supercells, in r²SCAN and in PBEsol. HSE06 has no fit of its own. It takes r²SCAN's, with the third order multiplied by 1.06, the ratio of the two methods' cubic forces in one shaken supercell.", "The conductivity is the lattice's alone, with three-phonon, four-phonon and natural isotope scattering, and is a mean over directions unless one is named. Relaxation times were summed over a mesh of 29,791 wavevectors, except in the three lowest branches, which our own script summed over 6,000 distinct ones that crowd towards Γ. There the three- and four-phonon rates are interpolated, with the three-phonon ones near Γ calculated on meshes two and four times as fine. For longer waves than were calculated, both are taken to fall as the square of the frequency. What the full solution of the Boltzmann equation adds to the relaxation times' result was taken from a mesh of 9,261 wavevectors, and the tunnelling between branches was added."], "known_error": "This method missed our pass mark against measurements at 300 K. For 11 impurities that give few free carriers, r²SCAN's added thermal resistivity is typically off by a factor of 1.6, either way, where the mark was 1.5. The worst three are off by 2.5 to 3, and the conductivity itself typically by 22%. Of 21 pairs of their samples that differ clearly, 15 are in the right order. A twelfth impurity gave no result. The change in the force constants is cut off beyond the nearest atoms, in every method alike. Against r²SCAN's own forces for a frozen sound wave, on ten dopants, that put the bonds' part of the scattering off by about 10% in the middle of the acoustic band, and by a typical factor of 1.5 (2.7 at worst) at the lowest frequencies tested, either way. Against published calculations of 12 defects, r²SCAN's added resistivity is within 40% for nine. For three shallow dopants it's about two to four times smaller than theirs, which we haven't explained."}, "results": {"r²SCAN": {"mean_conductivity_at_300_K_W_per_m_K": {"pure": 788, "1e17 per cm³": 785, "1e18 per cm³": 763, "1e19 per cm³": 623, "1e20 per cm³": 325, "1e21 per cm³": 130}, "defects_per_cm3_that_lower_it_by": {"a tenth": 3.7e+18, "half": 5.8e+19}, "with_1e20_defects_per_cm3": {"fall_at_300_K_percent": 59, "added_thermal_resistivity_at_300_K_m_K_per_kW": 1.8, "conductivity_at_300_K_with_part_of_the_scattering_W_per_m_K": {"the change of mass alone": 464, "the change of the bonds alone": 390}, "other_conductivities_W_per_m_K": {"at 200 K": {"pure": 1530, "with_defects": 634}, "at 400 K": {"pure": 588, "with_defects": 254}, "at 600 K": {"pure": 414, "with_defects": 205}, "with boundaries that limit free paths to 20 nm, at 300 K": {"pure": 67.5, "with_defects": 49.2}, "with boundaries that limit free paths to 100 nm, at 300 K": {"pure": 216, "with_defects": 106}, "with boundaries that limit free paths to 1000 nm, at 300 K": {"pure": 535, "with_defects": 195}}, "below_which_half_of_the_heat_is_carried_by_relaxation_times_at_300_K": {"frequency_THz": {"pure": 11}, "free_path_nm": {"pure": 270}}, "mean_scattering_rates_of_phonons_at_300_K_per_ns": {"3 THz": {"by_the_defects": 0.27, "by_their_mass_alone": 0.07, "by_their_bonds_alone": 0.19}, "4 THz": {"by_the_defects": 0.93, "by_their_mass_alone": 0.24, "by_their_bonds_alone": 0.63, "in_the_pure_crystal": 9.0}, "6 THz": {"by_the_defects": 6.0, "by_their_mass_alone": 1.5, "by_their_bonds_alone": 3.7, "in_the_pure_crystal": 19}, "8 THz": {"by_the_defects": 29, "by_their_mass_alone": 7.0, "by_their_bonds_alone": 15, "in_the_pure_crystal": 27}, "12 THz": {"by_the_defects": 330, "by_their_mass_alone": 99, "by_their_bonds_alone": 140, "in_the_pure_crystal": 39}, "16 THz": {"by_the_defects": 210, "by_their_mass_alone": 83, "by_their_bonds_alone": 170, "in_the_pure_crystal": 69}}}, "lowest_resonance": {"frequency_THz": 11}, "the_guest's_neighbours": [{"to": "1 B", "distance_Å": 1.82, "stretching_constant_eV_per_Å2": 8.8}, {"to": "2 B", "distance_Å": 1.83, "stretching_constant_eV_per_Å2": 7.6}, {"to": "1 B", "distance_Å": 2.24, "stretching_constant_eV_per_Å2": 4.3}], "N's_neighbours_in_the_pure_crystal": [{"to": "4 B", "distance_Å": 1.56, "stretching_constant_eV_per_Å2": 9.3}], "principal_stiffnesses_against_moving_that_atom_alone_eV_per_Å2": {"Cl": [25.0, 29.6, 30.7], "N in the pure crystal": [38.5, 38.5, 38.5]}}, "HSE06": {"mean_conductivity_at_300_K_W_per_m_K": {"pure": 879, "1e17 per cm³": 876, "1e18 per cm³": 850, "1e19 per cm³": 692, "1e20 per cm³": 360, "1e21 per cm³": 144}, "defects_per_cm3_that_lower_it_by": {"a tenth": 3.6e+18, "half": 5.7e+19}, "with_1e20_defects_per_cm3": {"fall_at_300_K_percent": 59, "added_thermal_resistivity_at_300_K_m_K_per_kW": 1.6, "conductivity_at_300_K_with_part_of_the_scattering_W_per_m_K": {"the change of mass alone": 514, "the change of the bonds alone": 437}, "other_conductivities_W_per_m_K": {"at 200 K": {"pure": 1720, "with_defects": 706}, "at 400 K": {"pure": 651, "with_defects": 279}, "at 600 K": {"pure": 460, "with_defects": 226}, "with boundaries that limit free paths to 20 nm, at 300 K": {"pure": 69.4, "with_defects": 50.9}, "with boundaries that limit free paths to 100 nm, at 300 K": {"pure": 226, "with_defects": 112}, "with boundaries that limit free paths to 1000 nm, at 300 K": {"pure": 579, "with_defects": 209}}, "below_which_half_of_the_heat_is_carried_by_relaxation_times_at_300_K": {"frequency_THz": {"pure": 11}, "free_path_nm": {"pure": 310}}, "mean_scattering_rates_of_phonons_at_300_K_per_ns": {"3 THz": {"by_the_defects": 0.25, "by_their_mass_alone": 0.066, "by_their_bonds_alone": 0.17, "in_the_pure_crystal": 4.7}, "4 THz": {"by_the_defects": 0.85, "by_their_mass_alone": 0.23, "by_their_bonds_alone": 0.57, "in_the_pure_crystal": 8.4}, "6 THz": {"by_the_defects": 5.6, "by_their_mass_alone": 1.5, "by_their_bonds_alone": 3.3, "in_the_pure_crystal": 16}, "8 THz": {"by_the_defects": 27, "by_their_mass_alone": 6.6, "by_their_bonds_alone": 13, "in_the_pure_crystal": 23}, "12 THz": {"by_the_defects": 320, "by_their_mass_alone": 94, "by_their_bonds_alone": 120, "in_the_pure_crystal": 35}, "16 THz": {"by_the_defects": 200, "by_their_mass_alone": 84, "by_their_bonds_alone": 170, "in_the_pure_crystal": 65}}}, "lowest_resonance": {"frequency_THz": 11}, "the_guest's_neighbours": [{"to": "1 B", "distance_Å": 1.81, "stretching_constant_eV_per_Å2": 9.6}, {"to": "2 B", "distance_Å": 1.82, "stretching_constant_eV_per_Å2": 8.6}, {"to": "1 B"}], "N's_neighbours_in_the_pure_crystal": [{"to": "4 B", "distance_Å": 1.56, "stretching_constant_eV_per_Å2": 10.5}], "principal_stiffnesses_against_moving_that_atom_alone_eV_per_Å2": {"Cl": [25.8, 30.7, 31.8], "N in the pure crystal": [40.2, 40.2, 40.2]}}, "PBEsol": {"mean_conductivity_at_300_K_W_per_m_K": {"pure": 844, "1e17 per cm³": 841, "1e18 per cm³": 814, "1e19 per cm³": 654, "1e20 per cm³": 329, "1e21 per cm³": 127}, "defects_per_cm3_that_lower_it_by": {"a tenth": 3.3e+18, "half": 5.1e+19}, "with_1e20_defects_per_cm3": {"fall_at_300_K_percent": 61, "added_thermal_resistivity_at_300_K_m_K_per_kW": 1.9, "conductivity_at_300_K_with_part_of_the_scattering_W_per_m_K": {"the change of mass alone": 492, "the change of the bonds alone": 387}, "other_conductivities_W_per_m_K": {"at 200 K": {"pure": 1640, "with_defects": 622}, "at 400 K": {"pure": 626, "with_defects": 262}, "at 600 K": {"pure": 436, "with_defects": 215}, "with boundaries that limit free paths to 20 nm, at 300 K": {"pure": 69.5, "with_defects": 51.0}, "with boundaries that limit free paths to 100 nm, at 300 K": {"pure": 225, "with_defects": 110}, "with boundaries that limit free paths to 1000 nm, at 300 K": {"pure": 566, "with_defects": 196}}, "below_which_half_of_the_heat_is_carried_by_relaxation_times_at_300_K": {"frequency_THz": {"pure": 11}, "free_path_nm": {"pure": 290}}, "mean_scattering_rates_of_phonons_at_300_K_per_ns": {"3 THz": {"by_the_defects": 0.34, "by_their_mass_alone": 0.073, "by_their_bonds_alone": 0.25, "in_the_pure_crystal": 5.2}, "4 THz": {"by_the_defects": 1.2, "by_their_mass_alone": 0.25, "by_their_bonds_alone": 0.85, "in_the_pure_crystal": 9.2}, "6 THz": {"by_the_defects": 8.8, "by_their_mass_alone": 1.6, "by_their_bonds_alone": 5.7, "in_the_pure_crystal": 17}, "8 THz": {"by_the_defects": 54, "by_their_mass_alone": 7.8, "by_their_bonds_alone": 33, "in_the_pure_crystal": 23}, "12 THz": {"by_the_defects": 300, "by_their_mass_alone": 110, "by_their_bonds_alone": 130, "in_the_pure_crystal": 37}, "16 THz": {"by_the_defects": 190, "by_their_mass_alone": 77, "by_their_bonds_alone": 160, "in_the_pure_crystal": 69}}}, "lowest_resonance": {"frequency_THz": 10}, "the_guest's_neighbours": [{"to": "1 B", "distance_Å": 1.82, "stretching_constant_eV_per_Å2": 9.0}, {"to": "2 B", "distance_Å": 1.83, "stretching_constant_eV_per_Å2": 8.1}, {"to": "1 B"}], "N's_neighbours_in_the_pure_crystal": [{"to": "4 B", "distance_Å": 1.56, "stretching_constant_eV_per_Å2": 10.0}], "principal_stiffnesses_against_moving_that_atom_alone_eV_per_Å2": {"Cl": [23.7, 28.6, 29.4], "N in the pure crystal": [37.6, 37.6, 37.6]}}}, "structure": {"host": {"cell_in_Å": {"r²SCAN": {"a": 3.613}, "HSE06": {"a": 3.597}, "PBEsol": {"a": 3.607}}, "sites_in_r²SCAN": [["B", "4a", 0.0, 0.0, 0.0], ["N", "4c", 0.25, 0.25, 0.25]], "starting_structure": "a measured one from the Crystallography Open Database"}, "the_guest's_place_in_r²SCAN_as_fractions_of_the_cell": [0.255, 0.251, 0.248], "nearby_atoms_in_r²SCAN_in_Å_from_the_guest_with_x_along_a_and_y_in_the_plane_of_a_and_b": [["Cl", 0.0, 0.0, 0.0], ["B", 1.02, -1.06, 1.06], ["B", -1.07, -1.06, -1.04], ["B", -1.07, 1.04, 1.06], ["B", 1.27, 1.3, -1.3], ["N", -0.11, 1.8, -1.8], ["N", 1.81, -0.02, 1.84], ["N", 1.81, -1.84, 0.02], ["N", -0.03, -1.84, -1.82], ["N", -0.03, 1.82, 1.84], ["N", 1.83, 1.84, 0.03], ["N", -1.86, -0.03, -1.82], ["N", 1.84, -0.03, -1.84], ["N", -1.86, 1.82, 0.03], ["N", -0.01, -1.85, 1.85], ["N", -1.85, -1.84, 0.0], ["N", -1.85, 0.0, 1.84]]}, "notes": {"on all the methods": ["These values are for this defect alone, spread at random, with no clusters or precipitates. The higher concentrations may be far more than the crystal can dissolve.", "Spin–orbit coupling is left out.", "In r²SCAN, the added resistivity at 1e20 per cm³ changes by 1.7% without the finest mesh of wavevectors, by relaxation times, and by 0.4% if the second neighbours' own force constants come from the strain alone.", "In the small supercell, one k-point leaves a force of up to 0.13 eV/Å in r²SCAN on the structure that was relaxed with several. So the defect feels its periodic images strongly there, and the other methods' differences from r²SCAN are less sure.", "The pure crystal's own force constants and scattering rates were calculated once beforehand, in 86 core-hours, which the runs below leave out."]}, "run_times": ["r²SCAN relaxation in VASP, 2 runs (64 atoms): 303 to 310 s each on 32 vCPUs (AMD EPYC).", "r²SCAN relaxation in VASP, 2 runs (64 to 216 atoms): 24 to 956 s each on 16 vCPUs (Intel Xeon).", "r²SCAN force constants in VASP, 6 runs (64 to 216 atoms): 813 to 2,274 s each on 16 vCPUs (AMD EPYC, Intel Xeon).", "the change in the force constants, and the supercell's stability, 4 runs: 2 s each on 4 vCPUs (AMD EPYC, Intel Xeon).", "the T-matrix, and the Boltzmann equation in phono3py, 3 runs: 280 to 430 s each on 16 vCPUs (AMD EPYC, Intel Xeon).", "the scattering's phase shifts, for any resonances, 3 runs: 99 to 121 s each on 16 vCPUs (AMD EPYC, Intel Xeon).", "HSE06 relaxation in VASP (64 atoms): 147 s on 16 vCPUs (AMD EPYC).", "HSE06 force constants in VASP (64 atoms): 1,633 s on 16 vCPUs (Intel Xeon).", "PBEsol relaxation in VASP (64 atoms): 46 s on 16 vCPUs (AMD EPYC).", "PBEsol force constants in VASP (64 atoms): 294 s on 16 vCPUs (AMD EPYC)."]}